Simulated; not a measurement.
{"formula": "Y4Pt3Si", "space_group": "Pmm2", "property": "electric field gradients and quadrupole couplings", "method": {"name": "r²SCAN", "program": "dft", "known_error": "These runs use's own PAW data, which differ from the ground state's."}, "notes": ["The gradients are for atoms at rest. Vzz is the tensor's principal value of largest size. A site's number counts its element's sites in the structure's order.", "Spin–orbit coupling is left out, which can move the gradients at and beside Pt. In our tests it moved some heavy elements' by next to nothing, and Bi's in Bi₂Se₃ by over half."], "caution": "Some of these results are doubtful; see the notes after them.", "values": {"sites": {"Y1": {"Vzz_1e21_V_per_m2": 0.98, "asymmetry": 0.31}, "Y2": {"Vzz_1e21_V_per_m2": 0.93, "asymmetry": 0.64}, "Y3": {"Vzz_1e21_V_per_m2": 1.13, "asymmetry": 0.84}, "Y4": {"Vzz_1e21_V_per_m2": 1.47, "asymmetry": 0.31}, "Pt1": {"Vzz_1e21_V_per_m2": 14.1, "asymmetry": 0.38, "Vzz_axis": "along a"}, "Pt2": {"Vzz_1e21_V_per_m2": 15.3, "asymmetry": 0.14, "Vzz_axis": "along a"}, "Pt3": {"Vzz_1e21_V_per_m2": 27.5, "asymmetry": 0.15, "Vzz_axis": "along a"}, "Si": {"Vzz_1e21_V_per_m2": -1.56, "asymmetry": 0.57}}}, "structure": {"cell": {"a": 3.946, "b": 4.221, "c": 10.708}, "sites": [["Y", "1a", 0, 0, 0], ["Y", "1b", 0, 0.5, 0.2801], ["Y", "1c", 0.5, 0, 0.4949], ["Y", "1d", 0.5, 0.5, 0.7801], ["Pt", "1a", 0, 0, 0.728], ["Pt", "1b", 0, 0.5, 0.5537], ["Pt", "1c", 0.5, 0, 0.2149], ["Si", "1d", 0.5, 0.5, 0.0642]], "relaxed_in": "r²SCAN", "starting_structure": "a calculated one from the Alexandria database"}, "ground_state": {"method": "r²SCAN", "program": "dft", "energy_above_hull_meV_per_atom": 19, "magnetic_order": "none"}, "notes_on_the_results": {"notes": ["By Löwdin's projections in the DFT code, Pt1's d orbitals hold 9.07 electrons, and dxy + dx²−y² − (dxz + dyz)/2 − dz² is −0.04, with z along the axis of Vzz; Pt2's d orbitals hold 9.09 electrons, and dxy + dx²−y² − (dxz + dyz)/2 − dz² is −0.03, with z along the axis of Vzz; Pt3's d orbitals hold 9.00 electrons, and dxy + dx²−y² − (dxz + dyz)/2 − dz² is −0.06, with z along the axis of Vzz. These counts move charge from anions to cations, so they compare only between sites with like neighbours, and to about 0.03 electron. A positive imbalance makes Vzz more positive, but uneven p orbitals, which aren't counted, often outweigh it.", "The gradient at Pt1, Pt2 and Pt3 is what is left of large parts that cancel.", "At Y1, Y2, Y3, Y4 and Si, a coarser mesh of k-points may change the gradient by up to a quarter, or by 0.04 × 10²¹ V/m² where it is small.", "We haven't compared a gradient at Pt1, Pt2 and Pt3 with measurement, so the known error doesn't cover it.", "Where the asymmetry is near 1, Vzz's sign and axis say little."]}, "run_times": {"this_property": ["r²SCAN single point with electric field gradients (8 atoms, 2,340 k-points): 71 s on 4 vCPUs (AMD EPYC).", "r²SCAN single point with electric field gradients on a coarser k-mesh as a check (8 atoms, 1,040 k-points): 64 s on 4 vCPUs (Intel Xeon).", "r²SCAN single point (8 atoms, 528 k-points): 43 s on 4 vCPUs (AMD EPYC).", "Together these used 12 vCPU-minutes."]}}